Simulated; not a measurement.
{"formula": "BaGeSe2", "space_group": "Pmc2_1", "property": "second-order optical susceptibility", "method": {"name": "r²SCAN perturbation theory to third order, for the electrons at low frequency with the ions held, on the structure from r²SCAN+rVV10", "program": "The DFT code, with our own scripts for the figures over directions", "known_error": "In our tests on CdTe, ZnGeP₂, GaAs and ZnO, whose gaps in r²SCAN are under 1.5 eV, the largest entries were 1.2, 1.2, 1.35 and 3.2 times those measured with infrared light (ZnO's by Zu et al., arXiv:2304.14532), and a smaller entry was far rougher."}, "notes": ["The response has local fields but no excitons, and keeps r²SCAN's own gap, which is about 1.4 eV on its k-mesh, though a mesh can miss the band edges.", "d is half of χ⁽²⁾, in Voigt's notation with x, y and z along a, b and c. Symmetry, and Kleinman's at low frequency, gives the entries that aren't listed, and all change sign in the inverted crystal.", "A powder's d is Kurtz and Perry's root mean square over orientations, which ignores phase matching. The largest d is a size, without its sign."], "caution": "The crystal's structure or ground state is in some doubt; see the notes after the results.", "structure": {"cell": {"a": 4.284, "b": 4.554, "c": 11.793}, "sites": [["Ba", "2a", 0, 0.2101, 0], ["Ge", "2b", 0.5, 0.3822, 0.2296], ["Se", "2a", 0, 0.277, 0.716], ["Se", "2b", 0.5, 0.2936, 0.43]], "relaxed_in": "r²SCAN+rVV10", "starting_structure": "a calculated one from the Open Quantum Materials Database"}, "values": {"powder_d_pm_per_V": 30.3, "largest_d_with_pump_and_harmonic_polarised_alike_pm_per_V": 52.8, "light_polarised_for_that_d": "at θ = 55° from z and φ = 0° from x", "d_pm_per_V": {"d31": -46.0, "d32": -5.16, "d33": 1.61}, "refractive_indices_for_light_polarised": {"along a": 3.265, "along b": 2.709, "along c": 2.659}, "miller_ratio_pm_per_V": 0.076}, "ground_state": {"method": "r²SCAN+rVV10", "program": "dft", "energy_above_hull_meV_per_atom": 82, "magnetic_order": "none"}, "notes_on_the_results": {"notes": ["Miller's ratio is the powder's d over the cube of the mean linear susceptibility. The run bounds its own numerical error at 0.08 pm/V in an entry of d.", "The remaining notes are on the crystal's structure and ground state.", "At its size, the gap in r²SCAN+rVV10 is typically 20 to 40% too narrow, by our tests, and can be under half the real one."]}, "run_times": {"this_property": ["r²SCAN DFPT Raman tensors and χ⁽²⁾ with their ground state (8 atoms, 60 k-points, 780-point k-mesh for the density and further k-points of its own for the field's response): 14 min on 16 vCPUs (Intel Xeon)."]}}